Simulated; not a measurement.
{"formula": "Cr2Ni9Sb", "space_group": "P4/mmm", "property": "relaxed structure and formation energy", "method": {"name": "r²SCAN", "program": "dft", "known_error": "On magnetic metals in our tests, it missed measured formation enthalpies by 0.08 eV per atom and volumes by 2% on average. Its competing phases and elements may have used any of our builds. Put on one zero, their energies agreed within 0.13 meV per atom in nine of ten, but about one magnetic run in fifty ended in another state."}, "notes": ["A learned potential took the relaxation's first steps, and DFT finished it. No distortion of lower symmetry was looked for, except any that an order of spins or orbitals brings, so the crystal may be unstable against one.", "The values with spin–orbit coupling rest on a further run, with no atom moved and the spins started along c. All the others leave it out.", "The hull is built from a list of measured and predicted phases of these elements, in the same method. Most of those were relaxed by a learned potential and then loosely by DFT, which in a few left the potential's cell as it was.", "In our tests the cohesive energies of 22 transition metals missed by 0.4 eV per atom on average, and a compound carries its elements' errors in proportion.", "The states at the Fermi level are averaged over about 0.1 eV.", "A label such as Ni1 counts that element's sites, in the structure's order.", "Our list of phases has no other structure of this formula, so none was compared.", "r²SCAN puts the magnetic metals Cr, Fe and Co too low in energy beside many of their compounds, so one that has been made can seem unstable, most of all where that element is among its competing phases. In our tests, the formation energies of CoSb, Co₂P, Zr₂Co, HfCo₂, FeGe, FeSi and Cr₃Si lay about 0.1 to 0.2 eV per atom above measured ones, but those of Pt's alloys with Cr or Fe (CrPt₃, FePt, FePt₃ and Fe₃Pt) lay about as far below.", "r²SCAN can give a metal moments that are too large, or that the real one lacks, and can choose the wrong order."], "values": {"formation_energy_eV_per_atom": -0.009, "energy_above_hull_meV_per_atom": 33, "cohesive_energy_eV_per_atom": 4.29, "band_gap_eV": 0.0, "states_at_fermi_level_per_eV_per_atom": 0.84, "unenhanced_sommerfeld_coefficient_mJ_per_K2_per_mol_of_atoms": 1.98, "density_g_per_cm3": 9.06, "volume_Å3_per_atom": 11.52, "magnetic_order": "ferromagnetic", "kind_of_order_is_decided_in_this_method": true, "net_moment_μB_per_formula_unit": 5.02, "formation_energy_with_spin_orbit_eV_per_atom": -0.009, "band_gap_with_spin_orbit_eV": 0.0, "states_at_fermi_level_with_spin_orbit_per_eV_per_atom": 0.86, "dimensions_of_bonding": 3, "is_polar": false, "nearest_neighbours_Å": {"Cr–Ni": 2.48, "Ni–Ni": 2.49, "Ni–Sb": 2.54}, "neighbours": {"Cr": "12 Ni (4 at 2.48, 4 at 2.51 and 4 at 2.54 Å) [cuboctahedron]", "Ni1": "4 Sb at 2.54 Å and 8 Ni at 2.61 Å [cuboctahedron]", "Ni2": "4 Cr at 2.48 Å and 8 Ni (4 at 2.50 and 4 at 2.54 Å) [cuboctahedron]", "Ni3": "8 Ni (4 at 2.49 and 4 at 2.50 Å) and 4 Cr at 2.54 Å [cuboctahedron]", "Ni4": "8 Ni (2 at 2.49, 4 at 2.54 and 2 at 2.61 Å), 2 Cr at 2.51 Å and 2 Sb at 2.61 Å [cuboctahedron]", "Sb": "12 Ni (4 at 2.54 and 8 at 2.61 Å) [cuboctahedron]"}, "shortest_distances_of_other_pairs_Å": {"Cr–Cr": 3.42, "Sb–Sb": 3.6, "Cr–Sb": 3.63}, "lowest_mixture_of_other_formulas": [{"formula": "Ni", "share_of_atoms": 0.667}, {"formula": "NiSb", "space_group": "P6_3/mmc", "share_of_atoms": 0.167, "formation_energy_eV_per_atom": -0.255, "structure_is_from": "the Materials Project"}, {"formula": "Cr", "share_of_atoms": 0.167}], "energy_above_that_mixture_meV_per_atom": 33}, "structure": {"cell": {"a": 3.595, "c": 10.692}, "sites": [["Cr", "2g", 0, 0, 0.3399], ["Ni", "1c", 0.5, 0.5, 0], ["Ni", "2e", 0, 0.5, 0.5], ["Ni", "2h", 0.5, 0.5, 0.3379], ["Ni", "4i", 0, 0.5, 0.1766], ["Sb", "1a", 0, 0, 0]], "relaxed_in": "r²SCAN", "before_relaxation": {"source": "a calculated one from the Alexandria database", "space_group": "P4/mmm", "cell": {"a": 3.618, "c": 10.814}, "sites": [["Cr", "2g", 0, 0, 0.3401], ["Ni", "1c", 0.5, 0.5, 0], ["Ni", "2e", 0, 0.5, 0.5], ["Ni", "2h", 0.5, 0.5, 0.3387], ["Ni", "4i", 0, 0.5, 0.1788], ["Sb", "1a", 0, 0, 0]]}}, "notes_on_the_results": {"notes": ["The formation energy is relative to antiferromagnetic bcc Cr, ferromagnetic fcc Ni and rhombohedral Sb."]}, "run_times": {"relaxation_and_ground_state": ["The learned potential PET-OMat, first guess at the structure, which DFT may not use (12 atoms): 12 s on 4 vCPUs (AMD EPYC).", "r²SCAN single point, 6 runs (12 atoms): from 10 s (324 k-points, light settings) to 35 s (324 k-points, spin-polarised, light settings) on 4 vCPUs, summing to 2.1 min.", "r²SCAN single point, 14 runs (spin-polarised): from 13 s (24 atoms, 200 k-points, light settings) to 3.8 min (48 atoms, 96 k-points, light settings) on 16 vCPUs, summing to 8.6 min.", "r²SCAN relaxation (12 atoms, 288 k-points, spin-polarised, 5 steps): 17 s on 16 vCPUs (AMD EPYC).", "r²SCAN single point with band energies (12 atoms, 784 k-points, bands at 170 k-points, spin-polarised): 30 s on 16 vCPUs (AMD EPYC).", "r²SCAN single point with density of states (12 atoms, 128 k-points, 1,024-point k-mesh for the density of states, spin-polarised): 17 s on 16 vCPUs (AMD EPYC).", "r²SCAN+SOC single point with density of states (12 atoms, 128 k-points, 1,024-point k-mesh for the density of states): 37 s on 16 vCPUs (AMD EPYC).", "Together these used 2.9 vCPU-hours."]}}